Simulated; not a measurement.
{"formula": "GaAlP2", "space_group": "R3m", "property": "point defect", "of": {"defect": "Si on Al's site"}, "method": {"name": "DD-RSH-CAM supercell at one k-point, with the atoms held where r²SCAN left them after a search in PBEsol, and corrected for its size", "program": "VASP 6.6.1, with our DFT code for the band gap and the permittivities, and pydefect 0.10.1 for the correction", "known_error": "Seventeen donors' levels were 0.19 eV from measured ones on average, but the six deeper than 0.1 eV were 0.4 off and the worst 1.7."}, "notes": ["Charges from +1 to −1 were calculated, in a supercell of 48 atoms whose images lie 10.2 Å apart. There, at one mean-value k-point, away from Γ, VASP relaxed nine defect structures with PBEsol, and then, with r²SCAN, the best at each charge that the defect held. A relaxation stops, often at its first step in the second functional, once it is predicted to gain under 4 meV more in the first or 8 meV in the second, and that gain is counted. One that runs out of steps may have up to 50 meV left. The size correction (after Kumagai and Oba) uses a static permittivity of 10.4 to 10.5 by axis.", "Only the nearest neighbours are listed, so longer bonds may be left out.", "A shallow level's depth isn't the hybrid's own, since the model takes its mass and permittivity from the study in r²SCAN.", "The remaining notes are on the crystal's structure and ground state.", "The gap in r²SCAN is typically 20 to 30% too narrow, by our tests."], "caution": "Some of these results are doubtful; see the notes after them.", "values": {"host_band_gap_eV": 2.37, "stable_charges": [1, 0], "transition_levels": [{"charges": "+1/0", "above_valence_band_eV": 2.32, "below_conduction_band_eV": 0.05, "kind": "shallow donor"}]}, "structure": {"cell": {"a": 3.866, "c": 18.936}, "sites": [["Ga", "3a", 0, 0, 0], ["Al", "3a", 0, 0, 0.4997], ["P", "3a", 0, 0, 0.125], ["P", "3a", 0, 0, 0.6249]], "relaxed_in": "r²SCAN", "starting_structure": "a guess, made by putting other elements into another crystal's structure, and relaxing or resizing it with learned potentials"}, "ground_state": {"method": "r²SCAN", "program": "our DFT code", "energy_above_hull_meV_per_atom": 3, "magnetic_order": "none"}, "notes_on_the_results": {"notes": ["VASP then ran DD-RSH-CAM on three of the defect's structures and on the perfect cell, with the atoms held. Those are the states that were stable in r²SCAN or might become so, and the hybrid hasn't tested any other charge. The valence-band top is the perfect cell's highest level, moved by r²SCAN's step from its k-point to the true top, and the gap of 2.4 eV is DD-RSH-CAM's by our DFT code. DD-RSH-CAM's share of exact exchange falls from 100% at short range to 12% at long range, which is the inverse of the crystal's electronic permittivity, and is half way between at 0.4 Å.", "As the Fermi level rises through the gap, the defect's charge goes from +1 to 0. (+1/0) is shallow: no deeper state of its electron was found, and a hydrogen-like model with a calculated band mass of 0.42 free-electron masses binds it by roughly 0.053 eV. No negative state was found to be stable in the gap (though the crossing (+1/−1) lies only 0.16 eV inside the conduction band).", "Counting from the valence-band top, the study from r²SCAN's energies, in HSE06's gap of 2.3 eV, has (+1/0) shallow, about 0.053 eV from the conduction-band bottom by a hydrogen-like model.", "At a charge of +1, it has 4 P at 2.29 Å, where Al had 4 P at 2.37 Å.", "In DD-RSH-CAM some of the charge is in a band at a charge of 0, so that state is left out.", "These further numbers aren't settled. A state at a charge of 0 isn't counted, since some of the charge is in a band. If it is counted, then by DD-RSH-CAM's own states, at +1, 0 and −1, (+1/0) lies 0.09 eV below the conduction-band bottom. The energy of so spread an electron depends on the cell. At its one k-point, the perfect crystal's lowest empty level lies 0.45 eV above the conduction-band bottom, and the electron gains up to 0.22 eV by exchange with itself."]}, "run_times": {"this_property": ["Our DFT code, r²SCAN DFPT permittivity and Born charges with their ground state (4 atoms, 196 k-points, further k-points of its own for the field's response): 19 s on 4 vCPUs (AMD EPYC).", "Our DFT code, RPA@r²SCAN dielectric matrix at one q-point with its ground state (4 atoms, 4 k-points, 733 empty bands, 150 eV screening cutoff): 6 s on 4 vCPUs (AMD EPYC).", "Our DFT code, DD-RSH-CAM single point (4 atoms, 108 k-points): 11 s on 16 vCPUs (AMD EPYC).", "Our DFT code, DD-RSH-CAM's screened stand-in single point with band energies (4 atoms, 108 k-points, bands at 1 k-point): 16 s on 16 vCPUs (AMD EPYC).", "Our DFT code, r²SCAN single point (4 atoms, 108 k-points): 4 s on 4 vCPUs (AMD EPYC).", "Our DFT code, HSE06 single point with band energies (4 atoms, 108 k-points, bands at 1 k-point): 13 s on 16 vCPUs (AMD EPYC).", "Our DFT code, r²SCAN single point with band energies (4 atoms, 256 k-points, bands at 4 k-points): 3 s on 4 vCPUs (AMD EPYC).", "Our DFT code, r²SCAN DFPT Γ-point phonons, permittivity and Born charges with their ground state (4 atoms, 196 k-points, further k-points of its own for the field's response): 23 s on 4 vCPUs (AMD EPYC).", "pydefect, finite-size charge corrections, 10 runs: 1 to 3 s each on 4 vCPUs, summing to 19 s.", "Its runs, timed or not, include those on the perfect crystal, and the semilocal search for the defect's structures."]}}